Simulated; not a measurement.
{"formula": "Li3USn2Se6", "space_group": "C2/m", "property": "altermagnetism and spin splitting", "method": {"name": "r²SCAN", "program": "dft", "known_error": "Its classing of a given order agreed with a second analysis for all 137 antiferromagnets in our tests, so it is as sure as the calculated order and structure."}, "notes": ["These values belong to the calculated collinear order, which may well not be the real one, and another order would have others.", "In the calculated order, spins are opposed in all of the U–U pairs at 6.80 Å and in none at 7.24 Å. The real crystal's pattern can be another.", "The values leave out spin–orbit coupling.", "The remaining notes are on the crystal's structure and ground state.", "A partly filled 5f shell has several states in r²SCAN, and a calculation can end in one that is up to 0.1 eV per atom above the lowest, with another gap and another ranking of the magnetic orders.", "The moments on uranium are the spins alone, without the orbital moment, which opposes the spin and is usually as large or larger. The real moments on uranium, and their order, may be quite different, or they may vanish.", "r²SCAN puts the filled 5f levels of uranium too high and the empty ones too low, so the real gap may be much wider than r²SCAN's.", "r²SCAN can choose the wrong magnetic order, or give one to a crystal that really has none."], "caution": "The crystal's structure or ground state is in some doubt; see the notes after the results.", "values": {"is_altermagnet": false, "largest_spin_moment_within_a_sphere_μB": 1.41}, "structure": {"cell": {"a": 7.241, "b": 12.625, "c": 6.796, "beta": 110.49}, "sites": [["Li", "2a", 0, 0, 0], ["Li", "4g", 0, 0.3431, 0], ["U", "2d", 0, 0.5, 0.5], ["Sn", "4h", 0, 0.1687, 0.5], ["Se", "4i", 0.2668, 0, 0.7455], ["Se", "8j", 0.2387, 0.3446, 0.7544]], "relaxed_in": "r²SCAN", "starting_structure": "a calculated one from the Alexandria database"}, "ground_state": {"method": "r²SCAN", "program": "dft", "energy_above_hull_meV_per_atom": 34, "magnetic_order": "antiferromagnetic"}, "notes_on_the_results": {"notes": ["It isn't an altermagnet, since a translation takes one spin's atoms to the other's, which makes the two spins' bands the same at every k-point. None of the orders that were searched is one.", "The remaining notes are on the crystal's structure and ground state.", "The ground state's band edges weren't searched for again with spin–orbit coupling, so its gap with that may be too wide."]}}